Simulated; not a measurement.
{"formula": "Ba2GaTaO6", "space_group": "Fm-3m", "property": "Seebeck coefficient against doping and temperature", "of": {"carriers": "holes"}, "method": {"name": "Boltzmann equation at a constant relaxation time, on HSE06's bands with spin–orbit coupling, as our own script fitted them to its levels and r²SCAN's", "program": "The DFT code and BoltzTraP2 26.3.1", "known_error": "In our only tests with gaps over 1 eV in r²SCAN, on three oxides and TiCoSb, whose gaps reach 2.2 eV, it fell short of all 14 measured coefficients, typically by a third."}, "notes": ["BoltzTraP2 interpolated the bands from 54 k-points that symmetry leaves distinct, and misses further points near the edges by about 1 meV.", "Each mass is that of one parabolic band with as many holes and the same conductivity or Seebeck coefficient.", "While one sign of carrier conducts, the coefficient depends on how the relaxation time changes with energy, and not on its length. The second set of values has scattering in proportion to the density of states, which in doped crystals missed measurements by more, nearly always falling short, and sometimes had the wrong sign.", "Doping only moves the Fermi level in the static crystal's bands, which is crude at 10²¹ per cm³. Phonon drag and polarons are left out, and whether the crystal can be so doped or so heated isn't calculated.", "The remaining notes are on the crystal's structure and ground state.", "In a wide-gap oxide of Ti, V, Nb, Ta, Mo or W, the gap in r²SCAN is typically 0 to 15% below the measured edge of absorption, by our tests.", "With spin–orbit coupling a gap in r²SCAN is usually too narrow, so it needn't be nearer the real one than the gap without."], "caution": "Some of these results are doubtful; see the notes after them.", "structure": {"cell": {"a": 8.062}, "sites": [["Ba", "8c", 0.25, 0.25, 0.25], ["Ga", "4a", 0, 0, 0], ["Ta", "4b", 0.5, 0.5, 0.5], ["O", "24e", 0.2518, 0, 0]], "relaxed_in": "r²SCAN", "starting_structure": "a calculated one from the Alexandria database"}, "values": {"net_doping_per_cm3": [1e+18, 1e+19, 1e+20, 1e+21], "seebeck_coefficient_microvolt_per_K": {"300 K": [740, 542, 345, 160], "600 K": [816, 618, 420, 225], "900 K": [858, 660, 462, 265]}, "seebeck_coefficient_with_scattering_by_density_of_states_microvolt_per_K": {"300 K": [675, 477, 285, 128], "600 K": [775, 577, 379, 190], "900 K": [821, 623, 425, 230]}, "conductivity_over_relaxation_time_1e18_per_ohm_m_s": {"300 K": [0.014, 0.14, 1.4, 14], "600 K": [0.013, 0.13, 1.3, 13], "900 K": [0.012, 0.12, 1.2, 11]}, "fermi_level_below_the_valence_band_top_eV": {"300 K": [-0.15, -0.09, -0.03, 0.05], "600 K": [-0.36, -0.25, -0.13, 0.01], "900 K": [-0.6, -0.42, -0.24, -0.05]}, "conductivity_mass_in_electron_masses": {"300 K": [2.0, 2.0, 2.0, 2.0], "600 K": [2.2, 2.2, 2.2, 2.2], "900 K": [2.4, 2.4, 2.4, 2.5]}, "seebeck_mass_in_electron_masses": {"300 K": [6.8, 6.8, 6.8, 6.7], "600 K": [6.1, 6.1, 6.1, 5.9], "900 K": [5.6, 5.6, 5.6, 5.5]}, "highest_power_factor_over_relaxation_time_1e10_W_per_m_K2_s": {"300 K": 35, "600 K": 64, "900 K": 79}, "doping_at_that_power_factor_per_cm3": {"300 K": 1e+21, "600 K": 1e+21, "900 K": 1e+21}, "seebeck_coefficient_at_that_power_factor_microvolt_per_K": {"300 K": 160, "600 K": 225, "900 K": 265}, "gap_of_these_bands_eV": 5.43}, "ground_state": {"method": "r²SCAN", "program": "dft", "energy_above_hull_meV_per_atom": 0, "magnetic_order": "none"}, "notes_on_the_results": {"notes": ["The bands are r²SCAN's, corrected by a fit to HSE06's own levels at 52 k-points. Near the edges the fit misses a point that is left out of it by about 3 meV, on average.", "The bands have a gap of 5.43 eV, against a gap of 4.35 eV in r²SCAN with spin–orbit coupling.", "Within 0.3 eV of their top, the valence bands have maxima at Γ (one valley, shared by 2 bands), at Γ (one valley, 0.02 eV lower) and at Γ (one valley, shared by 2 bands, 0.19 eV lower).", "The highest power factor is sought among the dopings of 10¹⁷ to 10²¹ per cm³ that give the coefficient the carriers' own sign, and leave the Fermi level within 0.5 eV of the gap. At 300, 600 and 900 K it is still rising at one of those limits."]}, "run_times": {"this_property": ["r²SCAN+SOC single point with band energies, 2 runs (10 atoms, 4×4×4 k-mesh): 12 s (bands at 4 k-points) and 20 s (bands at 20 k-points) on 4 vCPUs (Intel Xeon).", "r²SCAN+SOC single point with band energies (10 atoms, 4×4×4 k-mesh, bands at 54 k-points): 16 s on 16 vCPUs (Intel Xeon).", "Gaussian-process model of a hybrid's correction to the bands, 3 runs: 1 to 2 s each on 4 vCPUs (AMD EPYC), summing to 4 s.", "HSE06+SOC single point with band energies, 2 runs (10 atoms, 3×3×3 k-mesh, light settings): 49 s (bands at 20 k-points) and 79 s (bands at 28 k-points) on 16 vCPUs (Intel Xeon).", "BoltzTraP2, band interpolation and Boltzmann transport (10 atoms, 10 bands, 54 irreducible k-points): 6 s on 4 vCPUs (AMD EPYC).", "BoltzTraP2, band interpolation and search for valleys (10 atoms, 10 bands, 54 irreducible k-points): 3 s on 4 vCPUs (AMD EPYC).", "Together these used 41 vCPU-minutes."]}}